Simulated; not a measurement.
{"formula": "Pb2(BO3)Br", "space_group": "P321", "property": "point defect", "of": {"defect": "interstitial Br"}, "method": {"name": "r²SCAN supercell at one k-point, searched from several starting structures in PBEsol, corrected for its size, and set against HSE06's band edges", "program": "VASP 6.6.1, with our DFT code for the band edges and the permittivity, and pydefect 0.10.1 for the correction", "known_error": "This sort of defect wasn't checked systematically, but donors' levels deeper than 0.1 eV were 0.4 eV from measured ones on average, and anion vacancies' 0.6 eV, and localised holes were up to 0.8 eV too deep; formation energies were 0.5 eV off for Schottky and Frenkel pairs, nearly all in halides, and a like calculation of neutral oxygen vacancies was 0.8 eV off."}, "notes": ["Charges from +1 to −1 were calculated, in a supercell of 56 atoms whose images lie 10.0 Å apart. There, at one mean-value k-point, away from Γ, VASP relaxed ten defect structures with PBEsol, and then, with r²SCAN, the best at each charge that the defect held. A relaxation stops, often at its first step in the second functional, once it is predicted to gain under 4 meV more in the first or 8 meV in the second, and that gain is counted. One that runs out of steps may have up to 50 meV left. The size correction (after Kumagai and Oba) uses a static permittivity of 10.9 to 14.5 by axis.", "Only its likeliest places were calculated, so a lower one may have been missed. Only the nearest neighbours are listed, so longer bonds may be left out. In such a compound of Pb, HSE06's gap may be too wide as well as too narrow, and the levels' depths err with it. The edges' error also passes into the formation energies of charged states, and of those with a shallow or localised carrier.", "The remaining notes are on the crystal's structure and ground state.", "The gap in r²SCAN is typically 20 to 30% too narrow, by our tests.", "With spin–orbit coupling a gap in r²SCAN is usually too narrow, so it needn't be nearer the real one than the gap without."], "caution": "Some of these results are doubtful; see the notes after them.", "values": {"host_band_gap_eV": 4.29, "stable_charges": null, "transition_levels": [{"charges": "0/-1", "above_valence_band_eV": 1.08, "below_conduction_band_eV": 3.21, "kind": "hole localised at the defect"}], "formation_energy_with_fermi_level_at_valence_band_top_eV": {"0": 1.88, "-1": 2.96}, "formation_energy_with_fermi_level_in_mid_gap_eV": 0.82, "growth_for_these_energies": {"favours_the_defect": "most", "chemical_potentials_from_elements_at_0_K_eV": {"Br": -1.08}, "in_equilibrium_with": ["Br₂ gas at 1000 K and 1 bar"]}, "opposite_growth": {"chemical_potentials_from_elements_at_0_K_eV": {"Br": -1.99}, "in_equilibrium_with": ["elemental Pb", "solid Pb₂B₂O₅ from the Materials Project", "solid Pb₆O(BO₃)₃Br from the Materials Project"], "adds_to_formation_energy_eV": 0.91}, "unpaired_electrons": {"0": 1, "-1": 0}, "capture_of_a_carrier": {"charge_before": 0, "captures": "electron", "zero_phonon_line_eV": 3.2, "relaxation_energy_eV": 1.61, "mean_phonon_energy_meV": null, "huang_rhys_factor": null, "classical_barrier_to_nonradiative_capture_eV": null, "emission_peak_if_radiative_eV": 1.6, "emission_width_at_300_K_eV": 0.7}}, "structure": {"cell": {"a": 4.99, "c": 6.79}, "sites": [["Pb", "2d", "1/3", "2/3", 0.21], ["B", "1a", 0, 0, 0], ["O", "3e", 0.7238, 0, 0], ["Br", "1b", 0, 0, 0.5]], "relaxed_in": "r²SCAN", "starting_structure": "a calculated one from the Open Quantum Materials Database"}, "ground_state": {"method": "r²SCAN", "program": "our DFT code", "energy_above_hull_meV_per_atom": 0, "magnetic_order": "none"}, "notes_on_the_results": {"notes": ["Aligned by the mean electrostatic potential, HSE06's valence-band top lies 0.37 eV below r²SCAN's, and its conduction-band bottom 0.21 eV above r²SCAN's, whose gap is 3.70 eV with the supercell's settings. These values leave out spin–orbit coupling, which narrows the ground state's gap by 0.37 eV. Unless it is said below, a deep level stays put while those edges move, so its depth changes by that edge's shift.", "At the level (0/−1) the hole is localised on a pair of Br that were 3.48 Å apart. Its energy is taken from the orbital that it empties, in the distorted cell with that orbital filled, since r²SCAN would spread it out, and moves with the valence-band top from r²SCAN to HSE06. It isn't known whether the defect can turn positive, since no starting structure put a second hole into the first one's distortion.", "At a charge of −1, it has 4 Pb at 3.01 to 3.21 Å, 3 O at 3.18 Å and 3 Br at 3.48 Å. At a charge of 0 the defect has the localised hole. It is shared by two Br, which close from 3.48 to 2.80 Å and hold 45% of its orbital each.", "From its element at 0 K, whatever else that would form, it costs 1.08 eV less.", "At a charge of 0 the defect can capture an electron from the conduction-band bottom, which frees 3.20 eV. The atoms then rearrange, by 20.3 amu^½ Å in mass-weighted distance, and give 1.61 eV to phonons, so the emission peaks at 1.60 eV. Of that relaxation, 0.34 eV is the correction for the cell's size, mostly for the ions' polarisation beyond it. The motion and its forces are only those within the cell. An atom moves by 1.5 Å or more, so that distance is too long if a like site lies nearer. By the forces that set off that motion, the phonons' mean energy is 23 meV, and so the Huang–Rhys factor is 70. That makes the band 0.45 eV wide at half its height in the cold, and 0.70 eV at 300 K. The two states' parabolas cross 0.40 eV up, which is the classical barrier to capture without light. Any error in HSE06's gap passes into these energies. One pair of parabolas doesn't describe so long a move, so the phonons' energy, the Huang–Rhys factor and the barrier can't be trusted. The electron is taken from its band's edge, though by this method it first traps itself in this crystal, by 0.35 eV, which would lower the zero-phonon line by as much. In our tests in GaN, this method's emission peaks were 0.15 to 0.9 eV too low.", "At a charge of +1, r²SCAN's own state would be stable. It is left out, since this method can't put a further hole's energy on the same footing as the trapped first one's, so the defect may well turn positive.", "These further numbers aren't settled. A state at a charge of +1 isn't counted, since this method can't put a further, loosely held hole on the same footing as the trapped first one. If it is counted, then by r²SCAN's own states, at +1, 0 and −1, without the trapped one, (+1/−1) lies 0.73 eV above the valence-band top.", "A separate search, for the crystal's doping limits, found this defect lower, with a formation energy at the valence-band top of 1.50 eV at a charge of +1. So which charges are stable isn't settled, nor is any level or energy that this undercuts. By this method a hole also traps itself in the perfect crystal, by 0.38 eV, so no more than the rest of its depth binds it to the defect.", "These numbers aren't settled, and are only for information. The charges that came out stable are 0 and −1.", "Br₂ and O₂ are taken as no richer than at 1000 K and 1 bar, and all else is at 0 K. With the Fermi level less than 1.32 eV below the conduction-band bottom its energy is below zero, so it would form until it had pushed the Fermi level back."]}, "run_times": {"this_property": ["Our DFT code, r²SCAN single point, 2 runs (7 atoms): 6 s (100 k-points) and 17 s (288 k-points) on 4 vCPUs.", "Our DFT code, HSE06 single point with band energies (7 atoms, 36 k-points, bands at 1 k-point): 14 s on 16 vCPUs (AMD EPYC).", "Our DFT code, r²SCAN single point with band energies (7 atoms, 144 k-points, bands at 4 k-points): 11 s on 4 vCPUs (Intel Xeon).", "Our DFT code, r²SCAN DFPT Γ-point phonons, permittivity and Born charges with their ground state (7 atoms, 100 k-points, further k-points of its own for the field's response): 33 s on 16 vCPUs (Intel Xeon).", "pydefect, finite-size charge corrections, 23 runs: 2 to 4 s each on 4 vCPUs (AMD EPYC), summing to 68 s.", "Its runs, timed or not, include those on the perfect crystal, and any on an element, but not those behind its hull of competing phases."]}}